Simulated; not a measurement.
{"formula": "AgCrZrSe4", "space_group": "Imma", "property": "electric field gradients and quadrupole couplings", "method": {"name": "r²SCAN", "program": "dft", "known_error": "In our tests on 74 crystals, none a known magnet or with a U, 83 quadrupole couplings lay typically 10% from the measured ones, but small ones can be far off, and in four salts with nearly degenerate d orbitals Fe's Mössbauer splittings were mostly 1.6 to 3 times too large."}, "notes": ["The gradients are for atoms at rest. Vzz is the tensor's principal value of largest size. A coupling is the size of eQVzz/h, for the isotope's tabulated quadrupole moment Q (Stone, IAEA, INDC(NDS)-0833, 2021). A site's number counts its element's sites in the structure's order.", "The gradients are those of the magnetic state, whose order, uneven filling of the orbitals or slight distortion can give a site a gradient or an asymmetry that the structure's symmetry forbids. Where it makes a site's atoms differ, the largest is given. An NQR line leaves out the hyperfine field of that order, which would split it.", "The remaining notes are on the crystal's structure and ground state.", "r²SCAN can choose the wrong magnetic order, or give one to a crystal that really has none."], "caution": "Some of these results are doubtful; see the notes after them.", "structure": {"cell": {"a": 7.77, "b": 7.834, "c": 10.932}, "sites": [["Ag", "4e", 0, 0.25, 0.6361], ["Cr", "4c", 0.25, 0.25, 0.25], ["Zr", "4a", 0, 0, 0], ["Se", "8h", 0, 0.0338, 0.2453], ["Se", "8i", 0.2383, 0.25, 0.0132]], "relaxed_in": "r²SCAN", "starting_structure": "a calculated one, made by putting other elements into a structure from the Materials Project or the Crystallography Open Database and relaxing it with the learned potential PET-OMat"}, "values": {"sites": {"Ag": {"Vzz_1e21_V_per_m2": -3.68, "asymmetry": 0.76}, "Cr": {"Vzz_1e21_V_per_m2": -1.0, "asymmetry": 0.55, "Vzz_axis": "at 50° to its shortest bond (to Se)", "isotope": "53Cr", "quadrupole_coupling_size_MHz": 3.63, "highest_NQR_line_MHz": 1.9}, "Zr": {"Vzz_1e21_V_per_m2": -2.85, "asymmetry": 0.92, "isotope": "91Zr", "quadrupole_coupling_size_MHz": 12.1, "highest_NQR_line_MHz": 3.25}, "Se1": {"Vzz_1e21_V_per_m2": -10.4, "asymmetry": 0.15}, "Se2": {"Vzz_1e21_V_per_m2": 8.1, "asymmetry": 0.46}}}, "ground_state": {"method": "r²SCAN", "program": "dft", "energy_above_hull_meV_per_atom": 14, "magnetic_order": "antiferromagnetic"}, "notes_on_the_results": {"notes": ["By Löwdin's projections, Cr's d orbitals hold 4.69 electrons, and dxy + dx²−y² − (dxz + dyz)/2 − dz² is +0.01, with z along the axis of Vzz. These counts move charge from anions to cations, so they compare only between sites with like neighbours, and to about 0.03 electron. A positive imbalance makes Vzz more positive, but uneven p orbitals, which aren't counted, often outweigh it.", "Where the asymmetry is near 1, Vzz's sign and axis say little.", "The remaining notes are on the crystal's structure and ground state.", "The crystal's relaxation began in space group Ima2 with 14 atoms in the primitive cell, and ended within 0.03 Å of the higher symmetry of space group Imma.", "Without a U, the gap in r²SCAN of a compound with moments on an open d shell can be several times too narrow."]}, "run_times": {"this_property": ["r²SCAN single point with electric field gradients (28 atoms, 64 k-points, spin-polarised): 2.4 min on 16 vCPUs (AMD EPYC).", "r²SCAN single point (28 atoms, 64 k-points, spin-polarised): 2.7 min on 16 vCPUs (AMD EPYC).", "Together these used 81 vCPU-minutes."]}}